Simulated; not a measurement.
{"title": "On fluorinated α-Al₂O₃(0001), with 15.3 F per nm², HCl hands one Cl to one Al atom, and leaves with one of the surface's halogen atoms", "sort": "barrier of a ligand exchange", "process": "A model of a step in thermal atomic layer etching. Materials and reagents are varied systematically, so this pair needn't be a known or workable etch.", "equation": "F* + HCl → Cl* + HF", "notation": "A star marks what is bound to the surface. Each gas is the one written molecule, though some would condense or form dimers, as those of Al and Ga do strongly.", "surface": "fluorinated α-Al₂O₃(0001), with 15.3 F per nm². The reacting atom is one of the top Al atoms, chosen for its bonds to F. It starts with 3 O and 3 F as neighbours, of which no F is terminal. Only paths that hand the ligand to that atom were searched.", "series": [{"series": "On fluorides and fluorinated surfaces, HCl hands one Cl to a metal atom, and leaves with one of the surface's halogen atoms", "what_changes": "the surface", "here": "fluorinated α-Al₂O₃(0001), with 15.3 F per nm²"}, {"series": "On surfaces of Al₂O₃ that end in a halide, HCl hands one Cl to a metal atom, and leaves with one of the surface's halogen atoms", "what_changes": "the face or the site", "here": "fluorinated α-Al₂O₃(0001), with 15.3 F per nm²"}, {"series": "On fluorinated α-Al₂O₃(0001), with 15.3 F per nm², a reagent hands one Cl to one Al atom, and leaves with one of the surface's halogen atoms", "what_changes": "the reagent", "here": "HCl"}, {"series": "On fluorinated α-Al₂O₃(0001), with 15.3 F per nm², HL hands one L to one Al atom, and leaves with one of the surface's halogen atoms", "what_changes": "the ligand L", "here": "Cl"}], "method": {"slab": "The slab was cut from the bulk crystal, with 4 Al–O₃–Al layers, of which the lowest is held. Each outer Al and its three O were replaced by three F. Its back has the same ending, which is held too. For this record DFT relaxed all but the 28 held atoms of the slab's 126 (Al₄₂O₄₂F₄₂), in a periodic cell of 12.58 by 12.58 Å at 120° (1.37 nm²) that is 22.5 Å high.", "dft": "Plane-wave PAW DFT, with a cutoff of 570 eV (around which the plane waves fade out), the Γ point alone, Gaussian smearing of 0.02 eV and a dipole correction. Each gas is one molecule in a box, at the same cutoff. Structures were converged on r²SCAN+rVV10's own forces, to 0.03 eV/Å unless a doubt says otherwise, by our optimiser, in which a learned potential only chooses the next point. Each energy is then a single point with a search for lower electronic states, magnetic ones included. The values in HSE06-D3(BJ), rev-vdW-DF2, RPBE and ωB97M-V are such single points on r²SCAN+rVV10's structures, and not those methods' own minima or saddles. RPBE has no dispersion term, so can put a state that dispersion binds, as it does a large adsorbed molecule, far too high.", "search": "Paths were searched with the potential PET-MAD (PET-MAD-S 1.6, learned from r²SCAN without spin), with D3(BJ) added. From 16 choices of reacting atoms it relaxed 160 poses with the bonds half made, tried to climb from 14 of them to saddles, and drove the bonds from 20 other starts, and found 34 paths, repeats included. The choices were of these sorts: H goes to a bridging F of the same Al atom; H goes to a bridging F that isn't bonded to that Al atom. One of the lowest paths was then tried in DFT. Each saddle has a negative curvature in DFT, and was followed down on both sides. A lower path, or another reaction altogether, may exist. Any barrier between the gas and the path's start wasn't searched for in DFT. Where a path's products lie above its saddle, it was ranked mostly by their energy in the potential. The potential also searched for deeper bound states, from about 30 starts in which the ligand had already passed. By the potential, none was deep enough for its rise to the products to exceed the path's largest.", "zero_point_terms": "They are harmonic, from the vibrations of 10 atoms at and around the reacting bonds, with all the others held.", "warnings": "The optimiser's points go through the program's interface for dynamics, which can warn of a trajectory's energy whenever the search jumps to an unrelated structure. A real change of electronic state at a given structure shows against its single point, and is then listed as a doubt."}, "known_errors": ["This sort missed our check against the temperatures at which chlorosilanes begin to exchange Cl for F on fluoride powders, which tests only an order. Over 14 cases, the path's highest point over the free reagent in r²SCAN+rVV10 put 16 of 22 like pairs (73%) in the measured order, where the mark was 75% and chance gives 50%. No other reagent or sort of surface was tested. Si(CH₃)₄, which doesn't react, lay above SiCl₄ on 5 of the 5 fluorides that have both values, where the mark was 5 of 6. No single step's measured barrier was found.", "A search with twice the effort and another seed led DFT to a highest saddle or a product over 0.1 eV lower in 8 of 28 repeated cases (by up to 1.19 eV), and to another sort of outcome in 3. On bare oxides alone, it found a lower one in 4 of 7. A finer k-mesh changed 14 cases' energies by 0.003 eV on average (0.4% of their mean size), and by at most 0.01.", "Molecules and crystals passed our check of the changes between like cases, against measured or tabulated enthalpies, which include the vibrations that these energies lack. r²SCAN+rVV10's mean errors, with their shares of the enthalpies' mean size, were 0.17 eV (5%) for 19 sublimations of halides, 0.10 eV (9%) for 13 gaseous dimers and adducts, 0.31 eV (33%) for 9 gas reactions that each exchange two to four F for Cl (half of it from InF₃ alone) and 0.33 eV (35%) for 4 reactions that form gaseous acetylacetonates. In the first two groups its values mostly lie above the enthalpies. On r²SCAN+rVV10's structures the four shares were 4, 8, 50 and 52% in HSE06-D3(BJ); 11, 10, 39 and 46% in rev-vdW-DF2; 43, 42, 41 and 53% in RPBE; 4, 5, 35 and 24% in ωB97M-V.", "Energies are electronic ones, extrapolated to no smearing, with no zero-point, thermal or entropy terms and no spin–orbit coupling. They hold for this slab and coverage, and the slab's size wasn't varied for this case."], "doubts": ["Its metal atoms are sixfold, under a closed layer of bridging F, so it's probably far less reactive than a rough fluorinated surface.", "Some of these results are doubtful; see the notes after them."], "reacting_bonds": {"site_and_mechanism": "H goes to a bridging F of the same Al atom", "bonds_to_form": ["Cl128–Al104", "H127–F113"], "bonds_to_break": ["H127–Cl128"], "bonds_free_to_break_or_stay": ["F113–Al104"]}, "outcome": "One saddle was found on the path.", "values": [{"quantity": "barrier", "definition": "The energy of the saddle less that of the path's start.", "eV": {"r²SCAN+rVV10": 3.32, "HSE06-D3(BJ)": 3.28, "rev-vdW-DF2": 3.32, "RPBE": 3.71, "ωB97M-V": 3.36}, "agreement": "The slab's 4 methods with dispersion span 0.08 eV, or 2% of r²SCAN+rVV10's value.", "zero_point_term_to_add_eV": {"r²SCAN+rVV10": 0.06}}, {"quantity": "saddle's energy from the gas", "definition": "The energy of the saddle less that of the reactants apart. It's negative where the saddle lies below the gas's level.", "eV": {"r²SCAN+rVV10": 3.17, "HSE06-D3(BJ)": 3.11, "rev-vdW-DF2": 3.2, "RPBE": 3.76, "ωB97M-V": 3.22}, "agreement": "The slab's 4 methods with dispersion agree on the sign, and span 0.11 eV, or 3% of r²SCAN+rVV10's value. RPBE, without dispersion, has the same sign as r²SCAN+rVV10.", "zero_point_term_to_add_eV": {"r²SCAN+rVV10": 0.08}}, {"quantity": "reverse barrier", "definition": "The energy of the saddle less that of the path's end.", "eV": {"r²SCAN+rVV10": 2.17, "HSE06-D3(BJ)": 2.27, "rev-vdW-DF2": 2.2, "RPBE": 2.41, "ωB97M-V": 2.28}, "agreement": "The slab's 4 methods with dispersion span 0.11 eV, or 5% of r²SCAN+rVV10's value.", "zero_point_term_to_add_eV": {"r²SCAN+rVV10": 0.02}}, {"quantity": "largest rise", "definition": "Each method's own largest rise from one state to a later one, between the reactants and the products, among the states that it calculated. In r²SCAN+rVV10 it's from the path's start to the saddle.", "eV": {"r²SCAN+rVV10": 3.32, "HSE06-D3(BJ)": 3.28, "rev-vdW-DF2": 3.32, "RPBE": 3.76, "ωB97M-V": 3.36}, "agreement": "The slab's 4 methods with dispersion span 0.08 eV, or 2% of r²SCAN+rVV10's value.", "zero_point_term_to_add_eV": {"r²SCAN+rVV10": 0.06}}, {"quantity": "adsorption energy", "definition": "The energy of the path's start less that of the reactants apart. It's negative where the gas binds, before it reacts. Only places near the reacting sites were searched.", "eV": {"r²SCAN+rVV10": -0.14, "HSE06-D3(BJ)": -0.17, "rev-vdW-DF2": -0.12, "RPBE": 0.05, "ωB97M-V": -0.14}, "agreement": "The slab's 4 methods with dispersion agree on the sign, and span 0.05 eV, or 36% of r²SCAN+rVV10's value. RPBE, without dispersion, has the opposite sign to r²SCAN+rVV10.", "zero_point_term_to_add_eV": {"r²SCAN+rVV10": 0.03}}, {"quantity": "reaction energy", "definition": "The energy of the products apart less that of the reactants apart. It's negative where the step releases energy. The surface after was relaxed from this path's end, and may not be in its lowest form.", "eV": {"r²SCAN+rVV10": 1.15, "HSE06-D3(BJ)": 0.95, "rev-vdW-DF2": 1.1, "RPBE": 1.3, "ωB97M-V": 1.07}, "agreement": "The slab's 4 methods with dispersion agree on the sign, and span 0.20 eV, or 17% of r²SCAN+rVV10's value. RPBE, without dispersion, has the same sign as r²SCAN+rVV10.", "zero_point_term_to_add_eV": {"r²SCAN+rVV10": 0.03}}, {"quantity": "reaction energy before anything leaves", "definition": "The energy of the path's end less that of the reactants apart.", "eV": {"r²SCAN+rVV10": 1.0, "HSE06-D3(BJ)": 0.84, "rev-vdW-DF2": 1.0, "RPBE": 1.35, "ωB97M-V": 0.94}, "agreement": "The slab's 4 methods with dispersion agree on the sign, and span 0.16 eV, or 16% of r²SCAN+rVV10's value. RPBE, without dispersion, has the same sign as r²SCAN+rVV10.", "zero_point_term_to_add_eV": {"r²SCAN+rVV10": 0.07}}, {"quantity": "desorption energy of what leaves", "definition": "The energy of the products apart less that of the path's end. It includes the surface's relaxation afterwards, and no barrier to it was searched for.", "eV": {"r²SCAN+rVV10": 0.15, "HSE06-D3(BJ)": 0.11, "rev-vdW-DF2": 0.1, "RPBE": -0.06, "ωB97M-V": 0.12}, "agreement": "The slab's 4 methods with dispersion agree on the sign, and span 0.05 eV, or 33% of r²SCAN+rVV10's value. RPBE, without dispersion, has the opposite sign to r²SCAN+rVV10.", "zero_point_term_to_add_eV": {"r²SCAN+rVV10": -0.04}}], "rate_constants": {"about": "log₁₀ of rates in s⁻¹ over one saddle at one site, by harmonic transition-state theory. Each takes its method's energies, and r²SCAN+rVV10's quantum vibrations of the atoms that the zero-point terms cover, with those under 50 cm⁻¹ raised to that. The spread is that of the methods with dispersion. It isn't the whole error, since tunnelling, other paths, anharmonic motion and the other atoms' entropy are left out. None is given where a barrier is too low for the theory, or from a molecule that the method binds by under 3kT. They haven't been checked against measurements, and aren't rates of growth or etching.", "tables": [{"of": "From the gas over the saddle. It's for a free site and an ideal gas at 1 Torr, and holds while adsorbed molecules mostly desorb again. None is given where they would mostly fill the site.", "rates": [{"celsius": 150, "log10_per_second": {"r²SCAN+rVV10": -36.1, "HSE06-D3(BJ)": -35.4, "rev-vdW-DF2": -36.5, "RPBE": -43.2, "ωB97M-V": -36.8}, "spread_in_decades": 1.4}, {"celsius": 250, "log10_per_second": {"r²SCAN+rVV10": -28.7, "HSE06-D3(BJ)": -28.1, "rev-vdW-DF2": -29.0, "RPBE": -34.4, "ωB97M-V": -29.2}, "spread_in_decades": 1.1}, {"celsius": 350, "log10_per_second": {"r²SCAN+rVV10": -23.7, "HSE06-D3(BJ)": -23.2, "rev-vdW-DF2": -23.9, "RPBE": -28.5, "ωB97M-V": -24.1}, "spread_in_decades": 0.9}]}, {"of": "From the path's start over the saddle. The molecule can desorb instead, so this doesn't rank gases by how readily they react.", "rates": [{"celsius": 150, "log10_per_second": {"r²SCAN+rVV10": -28.9, "HSE06-D3(BJ)": -28.5, "rev-vdW-DF2": null, "RPBE": null, "ωB97M-V": -29.4}}, {"celsius": 250, "log10_per_second": {"r²SCAN+rVV10": null, "HSE06-D3(BJ)": -20.9, "rev-vdW-DF2": null, "RPBE": null, "ωB97M-V": null}}]}, {"of": "Backwards from the path's end over the saddle. The molecule can desorb instead, so this doesn't rank gases by how readily they react.", "rates": [{"celsius": 150, "log10_per_second": {"r²SCAN+rVV10": -14.9, "HSE06-D3(BJ)": null, "rev-vdW-DF2": null, "RPBE": null, "ωB97M-V": null}}]}]}, "notes": ["Where two minima follow each other on the path, the saddle between them wasn't located. They can differ in conformation or in bonding."], "states": {"about": "All of these are r²SCAN+rVV10's, unless a key names another method. An atom's number is its place in the cell, and a bonded neighbour is any atom within about 1.3 times the sum of the covalent radii, which at a saddle can be a mere contact. Energies count from the surface before the step, with any arriving gas far away. An imaginary wavenumber is from DFT's curvature along a direction that the optimiser's model gave, so its size is a lower limit. Stiff vibrations are the harmonic ones above 1300 cm⁻¹, of the atoms around the reacting bonds alone. A slab's gap and edges are those of the whole thin slab at its k-points, surface states and underside included, so they aren't the material's own. Where a molecule has no bound empty level, its LUMO is a state of its box. The dipole is the whole cell's, and is positive where its positive end is on top.", "in_order": [{"state": "the surface before the step", "is": "a minimum", "lengths_Å": {"F113–Al104": 1.76}, "bonded_neighbours_Å": {"Al104": "F113 1.76, F116 1.76, F120 1.76, O79 1.92, O74 1.92, O73 1.92", "F113": "Al104 1.76, Al95 1.85"}, "bader_charges_e": {"Al104": 2.62, "F113": -0.89}, "gap_eV": {"r²SCAN+rVV10": 7.71, "HSE06-D3(BJ)": 8.7}, "band_edges_from_the_vacuum_eV": {"r²SCAN+rVV10": {"highest_filled": -9.32, "lowest_empty": -1.61}, "HSE06-D3(BJ)": {"highest_filled": -10.19, "lowest_empty": -1.5}}, "dipole_e_Å": -0.04}, {"state": "the arriving gas", "is": "a molecule of HCl", "lengths_Å": {"H127–Cl128": 1.28}, "stiff_vibrations_per_cm": [2969], "bonded_neighbours_Å": {"H127": "Cl128 1.28", "Cl128": "H127 1.28"}, "bader_charges_e": {"H127": 0.29, "Cl128": -0.29}, "homo_lumo_gap_eV": {"r²SCAN+rVV10": 7.77, "HSE06-D3(BJ)": 8.29}}, {"state": "the path's start", "is": "a minimum", "energy_eV": -0.14, "lengths_Å": {"Cl128–Al104": 4.2, "H127–F113": 2.71, "H127–Cl128": 1.28, "F113–Al104": 1.76}, "stiff_vibrations_per_cm": [2945], "bonded_neighbours_Å": {"Al104": "F120 1.76, F113 1.76, F116 1.76, O79 1.92, O73 1.92, O74 1.92", "F113": "Al104 1.76, Al95 1.84", "H127": "Cl128 1.28", "Cl128": "H127 1.28"}, "bader_charges_e": {"Al104": 2.62, "F113": -0.89, "H127": 0.31, "Cl128": -0.31, "sum over the atoms from the gas": 0.01}, "gap_eV": {"r²SCAN+rVV10": 6.46, "HSE06-D3(BJ)": 7.29}, "dipole_e_Å": -0.25}, {"state": "intermediate 1", "is": "a minimum", "energy_eV": -0.13, "lengths_Å": {"Cl128–Al104": 3.89, "H127–F113": 2.53, "H127–Cl128": 1.28, "F113–Al104": 1.76}}, {"state": "the saddle", "is": "a saddle", "energy_eV": 3.17, "lengths_Å": {"Cl128–Al104": 2.3, "H127–F113": 0.96, "H127–Cl128": 1.73, "F113–Al104": 3.06}, "angles_deg": {"H127–Cl128–Al104": 88, "F113–Al104–Cl128": 56, "Cl128–H127–F113": 146, "Al104–F113–H127": 67}, "imaginary_wavenumber_per_cm": 144, "stiff_vibrations_per_cm": [3168], "bonded_neighbours_Å": {"Al104": "F116 1.76, F120 1.77, O73 1.97, O79 2.00, O74 2.06, Cl128 2.30", "F113": "H127 0.96", "H127": "F113 0.96", "Cl128": "Al104 2.30"}, "bader_charges_e": {"Al104": 2.58, "F113": -0.78, "H127": 0.69, "Cl128": -0.73}, "gap_eV": {"r²SCAN+rVV10": 5.84, "HSE06-D3(BJ)": 6.73}, "dipole_e_Å": -0.24, "other_bonds_since_the_reactants": "Al95–F113 parted"}, {"state": "intermediate 2", "is": "a minimum", "energy_eV": 0.98, "lengths_Å": {"Cl128–Al104": 2.2, "H127–F113": 0.93, "H127–Cl128": 2.43, "F113–Al104": 4.96}, "other_bonds_since_the_reactants": "Al95–Cl128 formed, and Al95–F113 parted"}, {"state": "the path's end", "is": "a minimum", "energy_eV": 1.0, "lengths_Å": {"Cl128–Al104": 2.19, "H127–F113": 0.92, "H127–Cl128": 3.21, "F113–Al104": 5.64}, "stiff_vibrations_per_cm": [4053], "bonded_neighbours_Å": {"Al104": "F120 1.76, F116 1.77, O79 1.92, O74 1.93, O73 1.94, Cl128 2.19", "F113": "H127 0.92", "H127": "F113 0.92", "Cl128": "Al104 2.19, Al95 2.37"}, "bader_charges_e": {"Al104": 2.6, "F113": -0.72, "H127": 0.73, "Cl128": -0.8}, "gap_eV": {"r²SCAN+rVV10": 7.2, "HSE06-D3(BJ)": 8.05}, "dipole_e_Å": -0.17, "other_bonds_since_the_reactants": "Al95–Cl128 formed, and Al95–F113 parted"}, {"state": "the surface after the step", "is": "a minimum", "lengths_Å": {"Cl128–Al104": 2.19}, "bonded_neighbours_Å": {"Al104": "F120 1.76, F116 1.77, O79 1.92, O74 1.93, O73 1.93, Cl128 2.19", "Cl128": "Al104 2.19, Al95 2.37"}, "bader_charges_e": {"Al104": 2.6, "Cl128": -0.8}, "gap_eV": {"r²SCAN+rVV10": 7.19, "HSE06-D3(BJ)": 8.04}, "band_edges_from_the_vacuum_eV": {"r²SCAN+rVV10": {"highest_filled": -8.81, "lowest_empty": -1.62}, "HSE06-D3(BJ)": {"highest_filled": -9.54, "lowest_empty": -1.5}}, "dipole_e_Å": -0.06, "other_bonds_since_the_reactants": "Al95–Cl128 formed"}, {"state": "the leaving gas", "is": "a molecule of HF", "lengths_Å": {"H127–F113": 0.92}, "stiff_vibrations_per_cm": [4093], "bonded_neighbours_Å": {"F113": "H127 0.92", "H127": "F113 0.92"}, "bader_charges_e": {"F113": -0.72, "H127": 0.72}, "homo_lumo_gap_eV": {"r²SCAN+rVV10": 9.74, "HSE06-D3(BJ)": 10.74}}]}, "structures": {"about": "Positions in Å of the reacting groups and the atoms that hold them, with the vacuum along +z. The minima and saddles are r²SCAN+rVV10's. The slab is periodic in its plane, so two bonded atoms may be printed a cell apart.", "the path's start": "O73 1.11 0.96 10.24; O74 0.28 -1.44 10.24; O79 -1.39 0.48 10.24; Al95 2.70 0.52 11.16; Al104 0.00 0.00 11.48; F113 1.52 -0.32 12.30; F116 -1.02 -1.16 12.31; F120 -0.48 1.47 12.31; H127 0.97 -2.19 14.19; Cl128 0.80 -1.56 15.29", "the saddle": "O73 1.13 0.94 10.40; O74 0.30 -1.42 10.36; O79 -1.40 0.49 10.25; Al95 2.80 0.57 11.08; Al104 -0.08 0.10 11.70; F113 1.94 -1.81 12.99; F116 -1.16 -1.16 12.30; F120 -0.61 1.70 12.20; H127 1.57 -1.17 13.61; Cl128 0.83 0.38 13.80", "the path's end": "O73 1.12 0.95 10.31; O74 0.27 -1.44 10.26; O79 -1.39 0.49 10.23; Al95 2.73 0.54 11.17; Al104 -0.06 0.00 11.52; F113 4.43 -1.15 14.73; F116 -1.17 -1.16 12.26; F120 -0.54 1.49 12.31; H127 4.37 -0.28 14.43; Cl128 1.54 -0.50 12.93"}, "notes_on_the_results": {"doubts": ["The highest saddle lies 1.3 eV above the top of the potential's best path. Either the potential is that far off here, or DFT has lost a lower route.", "The potential also found a route to the products apart with no saddle, whose top it puts at +1.9 eV, so the gas may be able to leave without crossing this one."]}, "run_times": ["search for a molecule's low forms with the learned potential OrbMol-v2, 2 runs (2 atoms): 9 to 16 s each on 8 vCPUs (AMD EPYC).", "search for the step's paths with the learned potential PET-MAD and D3(BJ) (128 atoms): 2,051 s on 16 vCPUs (AMD EPYC).", "r²SCAN+rVV10 relaxation, with the learned potential PET-MAD choosing the steps, 6 runs (126 to 128 atoms): 30 to 134 s each on 16 vCPUs (AMD EPYC, Intel Xeon).", "r²SCAN+rVV10 single point, with a search for lower electronic states, 11 runs (126 to 128 atoms): 41 to 118 s each on 16 vCPUs (AMD EPYC, Intel Xeon).", "r²SCAN+rVV10 relaxation of a molecule in the DFT code, with the learned potential PET-MAD choosing the steps, 3 runs (2 atoms): 9 to 34 s each on 8 vCPUs (AMD EPYC).", "r²SCAN+rVV10 single point of a molecule in the DFT code, with a search for lower electronic states, 5 runs (2 atoms): 14 to 37 s each on 8 vCPUs (AMD EPYC, Intel Xeon).", "r²SCAN+rVV10 search for saddles and their ends in the DFT code, with the learned potential PET-MAD choosing the steps (128 atoms): 1,487 s on 16 vCPUs (AMD EPYC).", "rev-vdW-DF2 single point of a molecule in the DFT code, with a search for lower electronic states, 4 runs (2 atoms): 14 to 21 s each on 8 vCPUs (AMD EPYC).", "RPBE single point of a molecule in the DFT code, with a search for lower electronic states, 4 runs (2 atoms): 8 to 9 s each on 8 vCPUs (AMD EPYC).", "HSE06-D3(BJ) single point of a molecule in the DFT code, with a search for lower electronic states, 4 runs (2 atoms): 13 to 19 s each on 8 vCPUs (AMD EPYC).", "ωB97M-V single point of a molecule in the DFT code, with a search for lower electronic states, 4 runs (2 atoms): 36 to 66 s each on 8 vCPUs (AMD EPYC).", "rev-vdW-DF2 single point, with a search for lower electronic states, 3 runs (126 atoms): 29 to 46 s each on 16 vCPUs (AMD EPYC).", "RPBE single point, with a search for lower electronic states, 3 runs (126 atoms): 21 to 27 s each on 16 vCPUs (AMD EPYC).", "HSE06-D3(BJ) single point, with a search for lower electronic states, 3 runs (126 atoms): 12 to 16 s each on one H200.", "ωB97M-V single point, with a search for lower electronic states (126 atoms): 22 s on one H100.", "rev-vdW-DF2 single points on 4 structures in the DFT code, with a search for lower electronic states (128 atoms): 135 s on 16 vCPUs (AMD EPYC).", "RPBE single points on 4 structures in the DFT code, with a search for lower electronic states (128 atoms): 88 s on 16 vCPUs (AMD EPYC).", "HSE06-D3(BJ) single points on 4 structures in the DFT code, with a search for lower electronic states (128 atoms): 48 s on one H200.", "ωB97M-V single points on 4 structures in the DFT code, with a search for lower electronic states (128 atoms): 97 s on one H200.", "r²SCAN+rVV10 force constants by finite differences in the DFT code, 5 runs (126 to 128 atoms): 268 to 619 s each on 16 vCPUs (AMD EPYC).", "r²SCAN+rVV10 force constants by finite differences in the DFT code, 2 runs (2 atoms): 25 to 41 s each on 8 vCPUs (AMD EPYC).", "search for bound states with the learned potential PET-MAD and D3(BJ) (128 atoms): 276 s on 16 vCPUs (AMD EPYC).", "ωB97M-V single point, with a search for lower electronic states, 2 runs (126 atoms): 25 to 28 s each on one H200.", "search for low forms with the learned potential PET-MAD and D3(BJ) (126 atoms): 1,350 s on 16 vCPUs (AMD EPYC).", "r²SCAN+rVV10 relaxation of a molecule in the DFT code, with the learned potential OrbMol-v2 choosing the steps, 2 runs (2 atoms): 12 to 13 s each on 16 vCPUs (AMD EPYC)."]}